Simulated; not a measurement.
{"formula": "Ba3In2Sn2", "space_group": "Immm", "property": "relaxed structure and formation energy", "method": {"name": "r²SCAN", "program": "dft", "known_error": "On alloys and other crystals with few anions or none in our tests, it missed measured formation enthalpies by 0.05 eV per atom and volumes by 1.5% on average. Its competing phases and elements may have used any of our builds. Put on one zero, their energies agreed within 0.13 meV per atom in nine of ten, but about one magnetic run in fifty ended in another state."}, "notes": ["A learned potential took the relaxation's first steps, and DFT finished it. No distortion of lower symmetry was looked for, except any that an order of spins or orbitals brings, so the crystal may be unstable against one.", "The values with spin–orbit coupling rest on a further run, with no atom moved. All the others leave it out.", "The hull is built from a list of measured and predicted phases of these elements, in the same method. Most of those were relaxed by a learned potential and then loosely by DFT, which in a few left the potential's cell as it was.", "The states at the Fermi level are averaged over about 0.1 eV.", "A label such as Ba1 counts that element's sites, in the structure's order.", "The formation energy is relative to bcc Ba, tetragonal In and grey Sn.", "Our list of phases has no other structure of this formula, so none was compared.", "r²SCAN puts grey tin, the reference for Sn, about 0.1 eV per atom too far below white tin, the metal (against the real difference in Mehl et al., arXiv:2010.07168). So a metal's formation energy can be about 0.1 eV too high for each Sn atom, as our fit to measured intermetallics also finds, with a wide scatter. That changes its energy above the hull only where elemental Sn is a competing phase."], "structure": {"cell": {"a": 4.757, "b": 5.287, "c": 21.412}, "sites": [["Ba", "2a", 0, 0, 0], ["Ba", "4j", 0.5, 0, 0.1832], ["In", "4i", 0, 0, 0.4352], ["Sn", "4j", 0.5, 0, 0.3578]], "relaxed_in": "r²SCAN", "before_relaxation": {"source": "a calculated one from the Alexandria database", "space_group": "Immm", "cell": {"a": 4.789, "b": 5.258, "c": 21.605}, "sites": [["Ba", "2a", 0, 0, 0], ["Ba", "4j", 0.5, 0, 0.1838], ["In", "4i", 0, 0, 0.4347], ["Sn", "4j", 0.5, 0, 0.357]]}}, "values": {"formation_energy_eV_per_atom": -0.746, "energy_above_hull_meV_per_atom": 18, "cohesive_energy_eV_per_atom": 3.24, "band_gap_eV": 0.0, "states_at_fermi_level_per_eV_per_atom": 0.35, "unenhanced_sommerfeld_coefficient_mJ_per_K2_per_mol_of_atoms": 0.83, "density_g_per_cm3": 5.42, "volume_Å3_per_atom": 38.47, "magnetic_order": "none", "formation_energy_with_spin_orbit_eV_per_atom": -0.751, "band_gap_with_spin_orbit_eV": 0.0, "states_at_fermi_level_with_spin_orbit_per_eV_per_atom": 0.35, "dimensions_of_bonding": 3, "is_polar": false, "nearest_neighbours_Å": {"In–In": 2.78, "In–Sn": 2.9, "Ba–In": 3.66}, "neighbours": {"Ba1": "8 In at 3.82 Å, 4 Sn at 4.03 Å and 4 Ba at 4.59 Å", "Ba2": "2 In at 3.66 Å, 5 Sn (4 at 3.66 and 1 at 3.74 Å) and 6 Ba (4 at 4.56 and 2 at 4.59 Å)", "In": "1 In at 2.78 Å, 2 Sn at 2.90 Å and 6 Ba (2 at 3.66 and 4 at 3.82 Å)", "Sn": "2 In at 2.90 Å (110° apart) and 7 Ba (4 at 3.66, 1 at 3.74 and 2 at 4.03 Å)"}, "lowest_mixture_of_other_formulas": [{"formula": "BaSn", "space_group": "Cmcm", "share_of_atoms": 0.571, "formation_energy_eV_per_atom": -0.846, "structure_is_from": "the Materials Project"}, {"formula": "BaIn2", "space_group": "Imma", "share_of_atoms": 0.429, "formation_energy_eV_per_atom": -0.655, "structure_is_from": "the Materials Project"}], "energy_above_that_mixture_meV_per_atom": 18}, "notes_on_the_results": {"notes": ["The relaxed crystal is itself among the listed phases, one built by analogy with a form of Ba₃Al₂Sn₂.", "No moments survive from a start with parallel spins."]}, "run_times": {"relaxation_and_ground_state": ["The learned potential PET-MAD, first guess at the structure, which DFT may not use (7 atoms): 14 s on 4 vCPUs (AMD EPYC).", "r²SCAN single point, 3 runs (7 atoms): from 11 s (48 k-points, spin-polarised) to 16 s (128 k-points, spin-polarised, light settings) on 4 vCPUs (AMD EPYC), summing to 38 s.", "r²SCAN relaxation, 2 runs (7 atoms): 11 s (160 k-points, 6 steps) and 15 s (392 k-points, 5 steps) on 16 vCPUs (AMD EPYC).", "r²SCAN single point with band energies (7 atoms, 160 k-points, bands at 144 k-points): 12 s on 16 vCPUs (AMD EPYC).", "r²SCAN single point with density of states (7 atoms, 64 k-points, 512-point k-mesh for the density of states): 19 s on 4 vCPUs (AMD EPYC).", "r²SCAN+SOC single point with density of states (7 atoms, 64 k-points, 512-point k-mesh for the density of states): 18 s on 16 vCPUs (AMD EPYC).", "Together these used 20 vCPU-minutes."]}}